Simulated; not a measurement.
{"formula": "Ca2Pt3AuAl4", "space_group": "P-4m2", "property": "plasma frequency and Fermi velocity", "method": {"name": "r²SCAN", "program": "The DFT code and BoltzTraP2 26.3.1", "known_error": "In our tests on 28 metals, its plasma frequencies missed the measured ones by 13% in the median and were mostly too high, most of all in the magnets Fe and FeSn, at 1.7 and 2.6 times the measured."}, "notes": ["BoltzTraP2 interpolated the bands from 276 irreducible k-points. The sums over the Fermi surface are at 300 K, without spin–orbit coupling. The plasma frequency is Drude's, unscreened. All electrons are taken to have one mean free path λ, which isn't calculated. Correlations that make electrons heavier are left out."], "values": {"plasma_frequency_eV": 4.93, "rms_fermi_velocity_1e5_m_per_s": 6.09, "resistivity_times_mean_free_path_1e-16_ohm_m2": 13.1, "lowest_plasma_frequency_eV": 3.74, "highest_plasma_frequency_eV": 5.42, "resistivity_times_mean_free_path_along_best_axis_1e-16_ohm_m2": 10.6, "resistivity_times_mean_free_path_along_worst_axis_1e-16_ohm_m2": 25.0}, "structure": {"cell": {"a": 4.333, "c": 10.166}, "sites": [["Ca", "2g", 0, 0.5, 0.2476], ["Pt", "1a", 0, 0, 0], ["Pt", "2g", 0, 0.5, 0.629], ["Au", "1b", 0.5, 0.5, 0], ["Al", "1c", 0.5, 0.5, 0.5], ["Al", "1d", 0, 0, 0.5], ["Al", "2g", 0, 0.5, 0.871]], "relaxed_in": "r²SCAN", "starting_structure": "a calculated one from the Alexandria database"}, "ground_state": {"method": "r²SCAN", "program": "dft", "energy_above_hull_meV_per_atom": 41, "magnetic_order": "none"}, "notes_on_the_results": {"notes": ["The plasma frequency is 5.42 eV in the ab plane and 3.74 along c, with a root mean square of 4.93. On their own k-mesh, these sums have 0.48 states per eV and atom at the Fermi level.", "The resistivity times λ is 10.6 × 10⁻¹⁶ Ω m² in the ab plane and 25.0 along c, with a harmonic mean of 13.1."]}, "run_times": {"this_property": ["r²SCAN single point with band energies (10 atoms, 256 k-points, bands at 50 k-points): 27 s on 4 vCPUs (AMD EPYC).", "r²SCAN single point with band energies, 4 runs (10 atoms, 256 k-points): from 16 s (bands at 126 k-points) to 21 s (bands at 320 k-points) on 16 vCPUs (AMD EPYC), summing to 73 s.", "BoltzTraP2, band interpolation and Boltzmann transport, 3 runs (10 atoms): from 7 s (8 bands, 50 irreducible k-points) to 7 s (10 bands, 276 irreducible k-points) on 4 vCPUs (Intel Xeon), summing to 21 s.", "Together these used 23 vCPU-minutes."]}}